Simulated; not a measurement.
{"fragment": "Al(CH3)Cl", "formula": "AlCH3Cl", "face": "RuAl(100)", "about": "Part of a network of reactions for the thermal atomic layer deposition of RuAl on itself. The slab was cut from the crystal at rev-vdW-DF2's lattice (a = 2.993 Å), and is 8.8 Å thick, with its lowest 57% of atoms held and Al outermost. In rev-vdW-DF2 it had the lowest surface energy of 8 endings of 5 low-index faces that aren't polar, each in its smallest cell, at chemical potentials midway between those of the film's equilibria with its two neighbouring solids. In rev-vdW-DF2's tests of this slab with Cl, CO and an adatom, a finer k-mesh than the energies' moved an energy of adsorption by up to 0.02 eV (0.9%), a wider cell (where the site was the same) by 0.02 eV (0.9%), and more held layers by 0.02 eV (1.2%), where the percentages are of those energies' mean size.", "method": "Plane-wave PAW DFT. rev-vdW-DF2 made the structures and vibrations, from starts that learned potentials proposed, and r²SCAN+rVV10, optB88-vdW and RPBE are single points on those structures. optB88-vdW is close kin to rev-vdW-DF2, so their agreement shows little, and RPBE has no dispersion, so it binds large fragments too weakly. A star marks what is adsorbed. Each fragment is alone in its cell on a clean face, where a film that grows is crowded and rough. Energies are electronic, with no zero-point energy unless they say so. The slab is Al48Ru36, with its lowest 48 atoms held, in a cell of 1.07 nm² by 27.5 Å, with a dipole correction. Its k-mesh is 2×2 shifted for structures and 3×3 for energies, which are extrapolated from a Gaussian smearing of 0.2 eV. Each energy had a search for lower electronic states. rev-vdW-DF2's also tested for a magnet, and the other methods have spin only where it found one. Free molecules and solids were relaxed in rev-vdW-DF2 too, in cells and meshes of their own, and each method has one cutoff for them and the slab. Atoms count as bonded within 1.22 times the sum of their covalent radii plus 0.1 Å, and hollows of different stacking aren't told apart. Wavenumbers are with the slab held still, so by the reduced mass the stretch of a bond to one of its atoms is too low, by up to about half where that atom is much the lighter.", "search": "The learned potential PET-MAD relaxed 112 starts, which were made by docking it at random sites. It then tried 64 changes to the lowest. Another learned potential relaxed 144 more starts. DFT relaxed 5 of the proposed structures.", "known_errors": ["Against 9 binding energies of H, O and small molecules on Ru, Rh and Ir, derived from measurements, the mean absolute error was 0.33 eV (29% of the mean size) in rev-vdW-DF2, 0.49 (43%) in r²SCAN+rVV10, 0.33 (29%) in optB88-vdW and 0.29 (25%) in RPBE. In rev-vdW-DF2, all of them were too strong. RPBE's error is mostly that of NH₃ and two alkanes, which it binds too weakly or not at all. In rev-vdW-DF2, 7 differences between them of over 0.2 eV (0.61 on average) were 25% off, and 100% had the right sign. So rev-vdW-DF2 missed our pass mark (0.2 eV and 25%, with differences under 50% off and 85% right in sign). Trends between faces are barely tested. No measured case had a halogen, a precursor or a large ligand, or was on Mo or a compound.", "In all 26 whole reactions that were checked against tabulated enthalpies (of metal halides, carbonyls and RuO₄), all four methods put the way from the gaseous precursor to the film too far uphill, by a mean 1.6 to 1.9 eV a molecule (47% to 57% of the mean size). Their spread doesn't show this error, and how it's shared among the steps is unknown.", "A random 75 early fragments were searched again, about three times as hard and from another seed. In rev-vdW-DF2 that found a state over 0.1 eV lower (3% of a mean formation energy) in 6 of them, by at most 0.8 eV. The larger ones among them had had about 50 to 65 starts on PET-MAD, where later ones have 112."], "first_starts_that_became_something_else_on_PET-MAD": {"AlCl* + CH3*": 3}, "formation_energy_eV": {"reaction": "Al(solid) + CH4(g) + HCl(g) → Al(CH3)Cl* + H2(g)", "rev-vdW-DF2": -1.31, "r²SCAN+rVV10": -1.31, "optB88-vdW": -1.54, "RPBE": -0.74, "range": "0.80 eV, 65% of their mean size (0.23 eV without RPBE)", "signs": "agree"}, "in_rev-vdW-DF2": {"bonded": "Al to 4 Al and 1 Ru; Cl to 1 Al", "bonds_to_the_slab_Å": {"Al1–Ru(s)": [2.43], "Al1–Al(s)": [2.81, 2.86, 2.86, 2.88], "Cl6–Al(s)": [2.45]}, "own_bonds_Å": {"Al1–C2": 1.97, "C2–H3": 1.1, "C2–H4": 1.1, "C2–H5": 1.1, "Al1–Cl6": 2.31}, "bader_charge_e": 0.3, "bader_charges_e": {"Al1": 1.92, "C2": -0.72, "H3": -0.02, "H4": 0.01, "H5": 0.01, "Cl6": -0.89}, "work_function_eV": {"clean": 3.36, "with_it": 3.64}, "d_band_centre_of_the_bonded_atoms_when_clean_eV": -1.24, "largest_move_of_a_slab_atom_Å": 0.59, "wavenumbers_cm-1": "49 72 81 94 154 164 172 242 339 603 622 651 1175 1388 1390 2921 2993 2999", "poses_and_their_eV_above_it_on_the_structures_mesh": [["Al to 4 Al and 1 Ru; Cl to 1 Al", 0.0], ["Al to 3 Al; Cl to 1 Al", 0.21], ["Al to 2 Al; Cl to 1 Al", 0.21], ["Al to 4 Al and 1 Ru; C to 1 Al; Cl to 1 Al", 0.25]], "structure_Å": "Al1 0.00 0.00 1.76; C2 -1.12 -0.23 3.36; H3 -2.19 -0.40 3.13; H4 -1.06 0.67 4.00; H5 -0.77 -1.08 3.96; Cl6 2.11 0.41 2.62; Ru(s) 0.01 0.00 -0.67; Al(s) -0.44 2.26 0.07; Al(s) 2.28 0.46 0.18; Al(s) -2.26 -0.46 0.03; Al(s) 0.45 -2.26 0.07"}, "run_times": ["a search for a fragment's poses with the learned potential PET-MAD (90 atoms): 649 s on 16 vCPUs (AMD EPYC).", "relaxations with a learned potential, and not DFT (90 atoms): 20 s on one shared H100.", "rev-vdW-DF2 relaxation of a slab, 6 runs (84 to 90 atoms): 28 to 330 s each on 16 vCPUs (AMD EPYC).", "rev-vdW-DF2 single point on a slab, with a search for lower electronic states, 3 runs (84 to 90 atoms): 16 to 313 s each on 16 vCPUs (AMD EPYC).", "r²SCAN+rVV10 single point on a slab, with a search for lower electronic states, 2 runs (84 to 90 atoms): 105 to 205 s each on 16 vCPUs (AMD EPYC).", "optB88-vdW single point on a slab, with a search for lower electronic states, 2 runs (84 to 90 atoms): 30 to 70 s each on 16 vCPUs (AMD EPYC).", "RPBE single point on a slab, with a search for lower electronic states, 2 runs (84 to 90 atoms): 25 to 38 s each on 16 vCPUs (AMD EPYC).", "rev-vdW-DF2 force constants of an adsorbate by finite differences in the DFT code (90 atoms): 720 s on 16 vCPUs (AMD EPYC)."]}